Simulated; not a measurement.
{"formula": "SrAgAs", "space_group": "P2_1/m", "property": "plasma frequency and Fermi velocity", "method": {"name": "r²SCAN", "program": "The DFT code and BoltzTraP2 26.3.1", "known_error": "In our tests on 28 metals, its plasma frequencies missed the measured ones by 13% in the median and were mostly too high, most of all in the magnets Fe and FeSn, at 1.7 and 2.6 times the measured."}, "caution": "Some of these results are doubtful; see the notes after them.", "values": {"plasma_frequency_eV": null, "rms_fermi_velocity_1e5_m_per_s": null, "resistivity_times_mean_free_path_1e-16_ohm_m2": null}, "structure": {"cell": {"a": 7.509, "b": 4.486, "c": 12.744, "beta": 90.33}, "sites": [["Sr", "2e", 0.0198, 0.25, 0.1256], ["Sr", "2e", 0.1626, 0.25, 0.4209], ["Sr", "2e", 0.5204, 0.25, 0.2014], ["Ag", "2e", 0.1519, 0.25, 0.7059], ["Ag", "2e", 0.5052, 0.25, 0.5895], ["Ag", "2e", 0.6535, 0.25, 0.9567], ["As", "2e", 0.2671, 0.25, 0.9254], ["As", "2e", 0.7397, 0.25, 0.4091], ["As", "2e", 0.7693, 0.25, 0.7479]], "relaxed_in": "r²SCAN", "starting_structure": "a calculated one from the Alexandria database"}, "ground_state": {"method": "r²SCAN", "program": "dft", "energy_above_hull_meV_per_atom": 49, "magnetic_order": "none"}, "notes_on_the_results": {"notes": ["The sums over the Fermi surface are at 300 K, without spin–orbit coupling. The plasma frequency is Drude's, unscreened. All electrons are taken to have one mean free path λ, which isn't calculated. Correlations that make electrons heavier are left out. The figures below failed a check, so they are only a guide, and aren't given as values.", "The plasma frequency is 0.31 eV along b, 0.19 at 5° from [10−1] and 0.14 at 26° from the normal to the bc plane, with a root mean square of 0.23. The root-mean-square velocity is 4.28 × 10⁵ m/s. On their own k-mesh, these sums have 0.003 states per eV and atom at the Fermi level.", "The resistivity times λ is 2400 × 10⁻¹⁶ Ω m² along b, 6500 at 8° from [10−1] and 11000 at 23° from the normal to the bc plane, with a harmonic mean of 4500. A product of over 999 isn't given as a value, since it is only rough, and the k-mesh's noise can make it far too low.", "With under 0.02 states per eV and atom at the Fermi level the sums are unsure, since the k-meshes may miss or misjudge such small pockets of carriers. The valence and conduction bands overlap by next to nothing, if at all, so the number of carriers depends strongly on the temperature.", "A plasma frequency under 0.2 eV may be mostly the k-mesh's noise.", "A check of the slopes at some points suggests that the interpolation makes the plasma frequency about 4% too low.", "The remaining notes are on the crystal's structure and ground state.", "The crystal lies 49 meV per atom above another structure of this formula, a measured one (COD 7209311) in space group P6_3/mmc.", "The ground state's bands, in r²SCAN, touch or overlap only slightly, and that functional can close a real gap."]}, "run_times": {"this_property": ["r²SCAN single point with band energies, 42 runs (18 atoms, 60 k-points): from 12 s (bands at 55 k-points) to 4.9 min (bands at 845 k-points) on 16 vCPUs, summing to 68 min.", "BoltzTraP2, band interpolation and Boltzmann transport, 5 runs (18 atoms, 3 bands): from 3 s (55 irreducible k-points) to 43 s (2,662 irreducible k-points) on 4 vCPUs (AMD EPYC), summing to 57 s.", "BoltzTraP2, band interpolation and Boltzmann transport, 2 runs (18 atoms, 3 bands): 1.8 min (7,371 irreducible k-points) and 12 min (15,211 irreducible k-points) on 32 vCPUs.", "Together these used 26 vCPU-hours."]}}